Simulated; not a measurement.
{"formula": "UOAt", "space_group": "P4/nmm", "property": "electric field gradients and quadrupole couplings", "method": {"name": "r²SCAN+rVV10", "program": "dft", "known_error": "In our tests on 74 crystals, none a known magnet or with a U, 83 quadrupole couplings lay typically 10% from the measured ones, but small ones can be far off, and in four salts with nearly degenerate d orbitals Fe's Mössbauer splittings were mostly 1.6 to 3 times too large."}, "notes": ["The gradients are for atoms at rest. Vzz is the tensor's principal value of largest size. A coupling is the size of eQVzz/h, for the isotope's tabulated quadrupole moment Q (Stone, IAEA, INDC(NDS)-0833, 2021).", "Spin–orbit coupling is left out, which can move the gradients at and beside U and At. In our tests it moved some heavy elements' by next to nothing, and Bi's in Bi₂Se₃ by over half.", "We haven't compared a gradient at At with measurement, so the known error doesn't cover it.", "The remaining notes are on the crystal's structure and ground state.", "Nearly all the compounds of At from which the hull is built are copies of like elements' compounds, so a missing competing phase is likelier than usual.", "Spin–orbit coupling, left out unless a result names it, is strong in At. In our r²SCAN tests it raised four astatides' formation energies by 0.2 eV per At atom, lowered KAtF₄'s by as much, and narrowed the astatides' gaps by up to 0.9 eV.", "A partly filled 5f shell has several states in r²SCAN, and a calculation can end in one that is up to 0.1 eV per atom above the lowest, with another gap and another ranking of the magnetic orders.", "The ground state's moments on uranium are the spins alone, without the orbital moments that spin–orbit coupling brings. The real moments on uranium, and their order, may be quite different, or they may vanish.", "r²SCAN puts the filled 5f levels of uranium too high and the empty ones too low, so the real gap may be much wider than r²SCAN's.", "With spin–orbit coupling a gap in r²SCAN+rVV10 is usually too narrow, so it needn't be nearer the real one than the gap without.", "r²SCAN+rVV10 can choose the wrong magnetic order, or give one to a crystal that really has none."], "caution": "The crystal's structure or ground state is in some doubt; see the notes after the results.", "values": {"sites": {"U": {"Vzz_1e21_V_per_m2": null}, "O": {"Vzz_1e21_V_per_m2": 0.34, "asymmetry": 0.39, "isotope": "17O", "quadrupole_coupling_size_MHz": 0.208, "highest_NQR_line_MHz": 0.061}, "At": {"Vzz_1e21_V_per_m2": -5.33, "asymmetry": 0.34}}}, "structure": {"origin_choice": 2, "cell": {"a": 4.071, "c": 9.523}, "sites": [["U", "2c", 0.25, 0.25, 0.1271], ["O", "2a", 0.75, 0.25, 0], ["At", "2c", 0.25, 0.25, 0.6697]], "relaxed_in": "r²SCAN+rVV10", "starting_structure": "a guess, made by putting other elements into another crystal's structure, with its cell estimated from like compounds, by learned potentials and a fit to DFT's volumes"}, "ground_state": {"method": "r²SCAN+rVV10", "program": "dft", "energy_above_hull_meV_per_atom": 0, "magnetic_order": "ferromagnetic", "kind_of_order_is_decided_in_this_method": false}, "notes_on_the_results": {"notes": ["In 10²¹ V/m², Vzz comes out as +24.3 (asymmetry 0.23) at U. That isn't given as a value, since the f shell may be partly filled, and this calculation can't be relied on for which of its orbitals are filled.", "By Löwdin's projections, O's p orbital along the axis of Vzz holds 1.62 electrons, and the two across it 1.62 each on average. These counts move charge from anions to cations, so they compare only between sites with like neighbours, and to about 0.03 electron. In our tests an imbalance of under 0.2 electron followed the gradient poorly.", "The gradients are those of the magnetic state, whose order, uneven filling of the orbitals or slight distortion can give a site a gradient or an asymmetry that the structure's symmetry forbids. Where it makes a site's atoms differ, the largest is given. Vzz runs from −0.24 to +0.34 at O, from +23.4 to +24.3 at U and from −5.33 to +4.07 at At. An NQR line leaves out the hyperfine field of that order, which would split it.", "The remaining notes are on the crystal's structure and ground state.", "The magnetic order is undecided, since an order that lay near or below parallel spins in rougher runs has no final run on this structure.", "A distortion to a lower symmetry strains the crystal by up to 0.3% and shifts atoms by up to 0.03 Å, which is averaged out in the structure that is given."]}, "run_times": {"this_property": ["r²SCAN+rVV10 single point with electric field gradients (24 atoms, 72 k-points, spin-polarised): 28 min on 32 vCPUs (Intel Xeon).", "r²SCAN+rVV10 single point (24 atoms, 72 k-points, spin-polarised): 30 min on 32 vCPUs (Intel Xeon).", "Together these used 31 vCPU-hours."]}}